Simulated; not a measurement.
{"formula": "UTl3", "space_group": "Pm-3m", "property": "altermagnetism and spin splitting", "method": {"name": "r²SCAN", "program": "dft", "known_error": "Its classing of a given order agreed with a second analysis for all 137 antiferromagnets in our tests, so it is as sure as the calculated order and structure."}, "notes": ["These values belong to the calculated collinear order, which may well not be the real one, and another order would have others.", "The values leave out spin–orbit coupling.", "The remaining notes are on the crystal's structure and ground state.", "A partly filled 5f shell has several states in r²SCAN, and a calculation can end in one that is up to 0.1 eV per atom above the lowest, with another gap and another ranking of the magnetic orders. In our tests, r²SCAN's volumes for metals with moments on uranium ran from 4% too small to 7% too large.", "The moments on uranium are the spins alone, without the orbital moment, which opposes the spin and is usually as large or larger. The real moments on uranium, and their order, may be quite different, and in many such metals they vanish.", "DFT can miss strong correlation in the 5f bands of uranium, so the real states at the Fermi level may be quite different.", "r²SCAN can give a metal moments that are too large, or that the real one lacks, and can choose the wrong order."], "structure": {"cell": {"a": 4.758}, "sites": [["U", "1a", 0, 0, 0], ["Tl", "3c", 0, 0.5, 0.5]], "relaxed_in": "r²SCAN", "starting_structure": "a measured one from the Crystallography Open Database"}, "values": {"is_altermagnet": false, "largest_spin_moment_within_a_sphere_μB": 2.75}, "measured": ["Measured: ordered moment 1.6 μB (for U).", "Measured: ordered moment 1.6 μB (AuCu3 type, for U, neutron diffraction or Mössbauer).", "Measured: ordered moment 1.6 μB (AuCu3 type, for U, 4.2 K, neutron diffraction)."], "ground_state": {"method": "r²SCAN", "program": "dft", "energy_above_hull_meV_per_atom": 0, "magnetic_order": "antiferromagnetic"}, "notes_on_the_results": {"notes": ["In the calculated order, spins are opposed in 2/3 of the U–U pairs at 4.76 Å and in 2/3 at 6.73 Å. The real crystal's pattern can be another.", "It isn't an altermagnet, since a translation takes one spin's atoms to the other's, which makes the two spins' bands the same at every k-point. None of the orders that were searched is one."]}}